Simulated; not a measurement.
{"formula": "LaY3Mn4Si4", "space_group": "P4mm", "property": "altermagnetism and spin splitting", "method": {"name": "r²SCAN", "program": "dft", "known_error": "Its classing of a given order agreed with a second analysis for all 137 antiferromagnets in our tests, so it is as sure as the calculated order and structure."}, "notes": ["These values belong to the calculated collinear order, which may well not be the real one, and another order would have others.", "The remaining notes are on the crystal's structure and ground state.", "r²SCAN can give a metal moments that are too large, or that the real one lacks, and can choose the wrong order.", "r²SCAN's large moments on Mn made several metals' volumes over 5% too large in our tests."], "values": {"is_altermagnet": false, "largest_spin_moment_within_a_sphere_μB": 3.61, "best_other_order_less_best_altermagnet_meV_per_magnetic_atom": -0.7}, "structure": {"cell": {"a": 4.068, "c": 14.543}, "sites": [["La", "1a", 0, 0, 0], ["Y", "1a", 0, 0, 0.5024], ["Y", "1b", 0.5, 0.5, 0.1668], ["Y", "1b", 0.5, 0.5, 0.6537], ["Mn", "2c", 0.5, 0, 0.334], ["Mn", "2c", 0.5, 0, 0.822], ["Si", "1a", 0, 0, 0.2278], ["Si", "1a", 0, 0, 0.7149], ["Si", "1b", 0.5, 0.5, 0.4417], ["Si", "1b", 0.5, 0.5, 0.9258]], "relaxed_in": "r²SCAN", "starting_structure": "a calculated one from the Materials Project"}, "ground_state": {"method": "r²SCAN", "program": "dft", "energy_above_hull_meV_per_atom": 12, "magnetic_order": "antiferromagnetic"}, "notes_on_the_results": {"notes": ["In the calculated order, spins are opposed in all of the Mn1–Mn1 pairs at 2.88 Å and in all of the Mn2–Mn2 pairs at 2.88 Å. An element's sites are numbered as they come in the structure. The real crystal's pattern can be another.", "It isn't an altermagnet, since a translation takes one spin's atoms to the other's, which makes the two spins' bands the same at every k-point. Of the orders that were searched, the best altermagnet lies within 4 meV per Mn of it, which is too close to rank. The two oppose about the same shares of the near pairs of spins, so a list of orders by those shares may show them as one."]}}